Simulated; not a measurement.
{"formula": "GaGeS3", "space_group": "C2/m", "property": "relaxed structure and formation energy", "method": {"name": "r²SCAN+rVV10", "program": "dft", "known_error": "On crystals of molecules or chains in our tests, it missed measured formation enthalpies by 0.07 eV per atom and volumes by 3% on average. Its competing phases and elements may have used any of our builds. Put on one zero, their energies agreed within 0.13 meV per atom in nine of ten, but about one magnetic run in fifty ended in another state."}, "notes": ["The hull is built from a list of measured and predicted phases of these elements, in the same method. Most of those were relaxed by a learned potential and then loosely by DFT, which in a few left the potential's cell as it was.", "A label such as S1 counts that element's sites, in the structure's order.", "Our list of phases has no other structure of this formula, so none was compared.", "The gap in r²SCAN+rVV10 is typically 20 to 30% too narrow, by our tests."], "values": {"formation_energy_eV_per_atom": -0.485, "energy_above_hull_meV_per_atom": 103, "cohesive_energy_eV_per_atom": 3.75, "band_gap_eV": 1.66, "gap_is_direct": false, "least_direct_gap_eV": 2.02, "density_g_per_cm3": 3.65, "volume_Å3_per_atom": 21.72, "magnetic_order": "none", "dimensions_of_bonding": 1, "is_polar": false, "nearest_neighbours_Å": {"Ge–S": 2.23, "Ga–Ga": 2.41}, "neighbours": {"Ga": "1 Ga at 2.41 Å and 4 S (2 at 2.46 and 2 at 2.48 Å) [GaS₄, all to one side, with angles of 82, 89, 90 and 149°]", "Ge": "4 S (2 at 2.23 and 2 at 2.24 Å) [GeS₄ tetrahedron, angles 102 to 113°]", "S1": "2 Ge at 2.23 Å (102° apart)", "S2": "1 Ge at 2.24 Å and 2 Ga at 2.48 Å", "S3": "1 Ge at 2.24 Å and 2 Ga at 2.46 Å"}, "shortest_distances_of_other_pairs_Å": {"Ge–Ge": 3.47, "Ga–Ge": 3.53}, "lowest_mixture_of_other_formulas": [{"formula": "Ga2S3", "space_group": "Cc", "share_of_atoms": 0.5, "formation_energy_eV_per_atom": -0.816, "structure_is_from": "the Materials Project"}, {"formula": "GeS2", "space_group": "I-42d", "share_of_atoms": 0.45, "formation_energy_eV_per_atom": -0.399, "structure_is_from": "the Materials Project"}, {"formula": "Ge", "share_of_atoms": 0.05}], "energy_above_that_mixture_meV_per_atom": 103}, "structure": {"cell": {"a": 13.516, "b": 3.467, "c": 9.367, "beta": 98.16}, "sites": [["Ga", "4i", 0.0811, 0, 0.4607], ["Ge", "4i", 0.4115, 0, 0.2037], ["S", "4i", 0.1338, 0, 0.9404], ["S", "4i", 0.3232, 0, 0.3893], ["S", "4i", 0.4231, 0, 0.7263]], "relaxed_in": "r²SCAN+rVV10", "before_relaxation": {"source": "a calculated one from the Alexandria database", "space_group": "C2/m", "cell": {"a": 14.545, "b": 3.5, "c": 10.09, "beta": 98.42}, "sites": [["Ga", "4i", 0.0753, 0, 0.4613], ["Ge", "4i", 0.4121, 0, 0.2258], ["S", "4i", 0.132, 0, 0.9092], ["S", "4i", 0.3318, 0, 0.4021], ["S", "4i", 0.4316, 0, 0.7152]]}}, "notes_on_the_results": {"notes": ["DFT reaches this structure both by itself and after a learned potential has taken the relaxation's first steps. No distortion of lower symmetry was looked for, except any that an order of spins or orbitals brings, so the crystal may be unstable against one.", "Through its 4 S, Ga shares edges with 2 Ga, and corners with 4 Ge. Through its 4 S, Ge shares corners with 4 Ga and 2 Ge (Ge–S–Ge 102°).", "The strongest bonds, judged by their lengths, form chains, and the shortest contact between those is Ga–S at 3.43 Å.", "The formation energy is relative to α-Ga, diamond Ge and orthorhombic S₈.", "No moments survive from a start with parallel spins.", "The band gap is indirect, from a point near k = (0, 0.16, 0) to Γ. At their nearest, the two edges' k-points lie 0.30 Å⁻¹ apart. The least direct gap lies at a point near k = (0.15, 0, −0.07). Here k is in the reciprocal axes of the conventional cell."]}, "run_times": {"relaxation_and_ground_state": ["The learned potential PET-MAD, first guess at the structure, which DFT may not use (10 atoms): 11 s on 4 vCPUs (Intel Xeon).", "r²SCAN+rVV10 single point, 2 runs (10 atoms, spin-polarised): 13 s (60 k-points) and 15 s (40 k-points) on 4 vCPUs (AMD EPYC).", "r²SCAN+rVV10 relaxation, 2 runs (10 atoms): 9 s (180 k-points, 2 steps) and 11 s (60 k-points, 8 steps) on 16 vCPUs (AMD EPYC).", "r²SCAN+rVV10 relaxation, 2 runs (10 atoms): 9 s (36 k-points, 2 steps) and 15 s (24 k-points, 7 steps) on 4 vCPUs (AMD EPYC).", "r²SCAN+rVV10 single point with band energies (10 atoms, 60 k-points, bands at 89 k-points): 6 s on 16 vCPUs (Intel Xeon).", "r²SCAN+rVV10 single point with band energies, 2 runs (10 atoms, 60 k-points): 9 s (bands at 13 k-points) and 10 s (bands at 11 k-points) on 4 vCPUs (AMD EPYC).", "Together these used 12 vCPU-minutes."]}}